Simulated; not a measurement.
{"formula": "SbF5", "space_group": "C2/c", "property": "orbital make-up of the electronic states", "method": {"name": "r²SCAN+rVV10, with Löwdin's projections of the states", "program": "our DFT code", "known_error": "In our tests on 61 crystals, our DFT code and VASP agreed within 0.05 eV on a centre and 1 point on a share nine times in ten, but another choice of orbitals often changes a share by 10 to 60% of itself, and typically moves a centre by 0.1 eV, or by 0.3 for an early metal's d and 0.7 for a metal's p."}, "notes": ["Our DFT code projects the states on free atoms' orbitals, made orthogonal by Löwdin's method, and our own script averages over energy, so counts and shares are approximate.", "A shell's centre is the mean energy of the middle 80% of its filled states, over all its element's atoms, and its marks are the means around their 10% and 90% points. Its count includes its share of the bonds, so a formally empty shell has one too.", "What a shell has below the lowest energy that is counted, as in the 2s bands of N, O and F, is left out, so its count can be short.", "Energies are from the valence-band top, and states are counted down to −12 eV, or −17 for Sb 5s. A shell may have gaps between its marks, so its centre is a mean and needn't be a level. Weight in a distant band can pull a mark far out, and the centre too.", "The shares of the highest filled and the lowest empty state are means over any states that are degenerate with them. Those within 0.3 eV can differ, since a flatter band nearby can outweigh that state.", "The rest of the states lies in shells that aren't named, such as most elements' outer s, or in no orbital, as between the atoms.", "These states are calculated without spin–orbit coupling, which would split Sb 5p.", "The remaining notes are on the crystal's structure and ground state.", "The gap of a halide in r²SCAN+rVV10 is typically 25 to 35% too narrow, by our tests."], "caution": "The crystal's structure or ground state is in some doubt; see the notes after the results.", "structure": {"cell": {"a": 9.496, "b": 4.89, "c": 7.557, "beta": 113.87}, "sites": [["Sb", "4a", 0, 0, 0], ["F", "4e", 0, 0.1543, 0.25], ["F", "8f", 0.0925, 0.314, 0.959], ["F", "8f", 0.1924, 0.1523, 0.6382]], "relaxed_in": "r²SCAN+rVV10", "starting_structure": "a calculated one from the Materials Project"}, "values": {"filled_shells": {"Sb 5s": {"electrons_per_atom": 0.6, "centre_eV": -7.17, "lower_mark_eV": -7.9, "upper_mark_eV": -4.8}, "Sb 5p": {"electrons_per_atom": 0.8, "centre_eV": -3.82, "lower_mark_eV": -6.1, "upper_mark_eV": -1.8}, "F 2p": {"electrons_per_atom": 5.5, "centre_eV": -1.74, "lower_mark_eV": -4.5, "upper_mark_eV": -0.4}}, "shares_within_0.3_eV_of_the_valence_band_top_percent": {"F 2p": 100}, "shares_within_0.3_eV_of_the_conduction_band_bottom_percent": {"Sb 5s": 53, "F 2p": 37, "Sb 5p": 2, "the rest": 8}, "shares_of_the_highest_filled_state_percent": {"F 2p": 100}, "shares_of_the_lowest_empty_state_percent": {"Sb 5s": 55, "F 2p": 37, "the rest": 8}}, "ground_state": {"method": "r²SCAN+rVV10", "program": "our DFT code", "energy_above_hull_meV_per_atom": 0, "magnetic_order": "none"}, "notes_on_the_results": {"notes": ["The remaining notes are on the crystal's structure and ground state.", "The crystal's relaxation moved far from the starting structure."]}, "run_times": {"this_property": ["Our DFT code, r²SCAN+rVV10 single point with density of states (12 atoms, 6×6×6 k-mesh, 13×13×13 k-mesh for the density of states): 32 s on 16 vCPUs (AMD EPYC)."]}}